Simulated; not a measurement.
{"formula": "ZnTe", "space_group": "P6_3mc", "property": "orbital make-up of the electronic states", "method": {"name": "r²SCAN+rVV10, with Löwdin's projections of the states", "program": "our DFT code", "known_error": "In our tests on 61 crystals, our DFT code and VASP agreed within 0.05 eV on a centre and 1 point on a share nine times in ten, but another choice of orbitals often changes a share by 10 to 60% of itself, and typically moves a centre by 0.1 eV, or by 0.3 for an early metal's d and 0.7 for a metal's p."}, "notes": ["Our DFT code projects the states on free atoms' orbitals, made orthogonal by Löwdin's method, and our own script averages over energy, so counts and shares are approximate.", "A shell's centre is the mean energy of the middle 80% of its filled states, over all its element's atoms, and its marks are the means around their 10% and 90% points. Its count includes its share of the bonds, so a formally empty shell has one too.", "In our tests against measurement (in arXiv:1505.05245 and arXiv:2007.11150), r²SCAN put the d states of Zn and Cd 1.6 to 3.2 eV too high.", "Energies are from the valence-band top, and states are counted down to −17 eV. A shell may have gaps between its marks, so its centre is a mean and needn't be a level. Weight in a distant band can pull a mark far out, and the centre too.", "The shares of the highest filled and the lowest empty state are means over any states that are degenerate with them. Those within 0.3 eV can differ, since a flatter band nearby can outweigh that state.", "These states are calculated without spin–orbit coupling, which would split Te 5p.", "The remaining notes are on the crystal's structure and ground state.", "A crystal with this formula and space group has been made, but this one began from another, predicted structure, and needn't have the same arrangement of atoms.", "The gap in r²SCAN+rVV10 is typically 20 to 30% too narrow, by our tests.", "With spin–orbit coupling a gap in r²SCAN+rVV10 is usually too narrow, so it needn't be nearer the real one than the gap without."], "caution": "Some of these results are doubtful; see the notes after them.", "values": {"filled_shells": {"Zn 3d": {"electrons_per_atom": 10.0, "centre_eV": -6.95, "lower_mark_eV": -7.1, "upper_mark_eV": -6.7}, "Te 5s": {"electrons_per_atom": 1.9, "centre_eV": -11.23, "lower_mark_eV": -11.7, "upper_mark_eV": -7.9}, "Te 5p": {"electrons_per_atom": 5.1, "centre_eV": -2.5, "lower_mark_eV": -5.3, "upper_mark_eV": -0.9}}, "shares_within_0.3_eV_of_the_valence_band_top_percent": {"Te 5p": 92, "Zn 3d": 4, "the rest": 4}, "shares_within_0.3_eV_of_the_conduction_band_bottom_percent": {"Te 5s": 29, "Te 5p": 8, "the rest": 62}, "shares_of_the_highest_filled_state_percent": {"Te 5p": 93, "Zn 3d": 5, "the rest": 2}, "shares_of_the_lowest_empty_state_percent": {"Te 5s": 33, "the rest": 66}}, "structure": {"cell": {"a": 4.297, "c": 28.127}, "sites": [["Zn", "2a", 0, 0, 0], ["Zn", "2b", "1/3", "2/3", 0.1248], ["Zn", "2b", "1/3", "2/3", 0.3752], ["Zn", "2b", "1/3", "2/3", 0.7499], ["Te", "2a", 0, 0, 0.0936], ["Te", "2b", "1/3", "2/3", 0.2184], ["Te", "2b", "1/3", "2/3", 0.4687], ["Te", "2b", "1/3", "2/3", 0.8438]], "relaxed_in": "r²SCAN+rVV10", "starting_structure": "a guess, made by putting other elements into another crystal's structure, and relaxing or resizing it with learned potentials"}, "ground_state": {"method": "r²SCAN+rVV10", "program": "our DFT code", "energy_above_hull_meV_per_atom": 0, "magnetic_order": "none"}, "notes_on_the_results": {"notes": ["The rest of the states lies in shells that aren't named, such as most elements' outer s, or in no orbital, as between the atoms. At the conduction-band bottom it is so large that the named shells are a poor description. Most metals' empty p shells aren't projected on, so their neighbours' counts and shares take in part of that weight."]}, "run_times": {"this_property": ["Our DFT code, r²SCAN+rVV10 single point with density of states (16 atoms, 147 k-points, 675-point k-mesh for the density of states): 57 s on 16 vCPUs (AMD EPYC)."]}}